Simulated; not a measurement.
{"formula": "CdTeBr6", "space_group": "C2/m", "property": "relaxed structure and formation energy", "method": {"name": "r²SCAN+rVV10", "program": "dft", "known_error": "On layered crystals in our tests, it missed measured formation enthalpies by 0.08 eV per atom and volumes by 1.9% on average. Its competing phases and elements may have used any of our builds. Put on one zero, their energies agreed within 0.13 meV per atom in nine of ten, but about one magnetic run in fifty ended in another state."}, "notes": ["A learned potential took the relaxation's first steps, and DFT finished it. No distortion of lower symmetry was looked for, except any that an order of spins or orbitals brings, so the crystal may be unstable against one.", "The values with spin–orbit coupling rest on a further run, with no atom moved. All the others leave it out.", "The hull is built from a list of measured and predicted phases of these elements, in the same method. Most of those were relaxed by a learned potential and then loosely by DFT, which in a few left the potential's cell as it was.", "A label such as Br1 counts that element's sites, in the structure's order.", "The formation energy is relative to hcp Cd, trigonal Te and solid Br₂.", "Our list of phases has no other structure of this formula, so none was compared.", "The gap of a halide in r²SCAN+rVV10 is typically 25 to 35% too narrow, by our tests.", "With spin–orbit coupling a gap in r²SCAN+rVV10 is usually too narrow, so it needn't be nearer the real one than the gap without."], "structure": {"cell": {"a": 6.784, "b": 11.548, "c": 6.768, "beta": 109.67}, "sites": [["Cd", "2a", 0, 0, 0], ["Te", "2d", 0, 0.5, 0.5], ["Br", "4i", 0.2566, 0, 0.7411], ["Br", "8j", 0.2511, 0.1663, 0.2482]], "relaxed_in": "r²SCAN+rVV10", "before_relaxation": {"source": "a calculated one from the Alexandria database", "space_group": "C2/m", "cell": {"a": 6.943, "b": 12.946, "c": 6.932, "beta": 110.22}, "sites": [["Cd", "2a", 0, 0, 0], ["Te", "2d", 0, 0.5, 0.5], ["Br", "4i", 0.2628, 0, 0.7382], ["Br", "8j", 0.2492, 0.1488, 0.2494]]}}, "values": {"formation_energy_eV_per_atom": -0.577, "energy_above_hull_meV_per_atom": 67, "cohesive_energy_eV_per_atom": 2.17, "band_gap_eV": 2.23, "gap_is_direct": false, "least_direct_gap_eV": 2.44, "density_g_per_cm3": 4.79, "volume_Å3_per_atom": 31.21, "magnetic_order": "none", "formation_energy_with_spin_orbit_eV_per_atom": -0.57, "band_gap_with_spin_orbit_eV": 2.05, "least_direct_gap_with_spin_orbit_eV": 2.24, "dimensions_of_bonding": 2, "is_polar": false, "nearest_neighbours_Å": {"Te–Br": 2.68, "Cd–Br": 2.74}, "neighbours": {"Cd": "6 Br (4 at 2.74 and 2 at 2.86 Å) [CdBr₆ octahedron]", "Te": "6 Br (2 at 2.68 and 4 at 2.74 Å) [TeBr₆ octahedron]", "Br1": "1 Te at 2.68 Å and 1 Cd at 2.86 Å (Te–Br–Cd 180°)", "Br2": "1 Cd at 2.74 Å and 1 Te at 2.74 Å (Cd–Br–Te 91°)"}, "lowest_mixture_of_other_formulas": [{"formula": "TeBr4", "space_group": "I4_1/amd", "share_of_atoms": 0.625, "formation_energy_eV_per_atom": -0.402, "structure_is_by_analogy": true}, {"formula": "CdBr2", "space_group": "P6_3mc", "share_of_atoms": 0.375, "formation_energy_eV_per_atom": -1.048, "structure_is_from": "the Materials Project"}], "energy_above_that_mixture_meV_per_atom": 67}, "notes_on_the_results": {"notes": ["Through its 6 Br, Cd shares edges with 2 Te, and corners with 2 Te. Through its 6 Br, Te shares edges with 2 Cd, and corners with 2 Cd.", "The strongest bonds, judged by their lengths, form layers, and the shortest contact between those is Br–Br at 3.85 Å.", "No moments survive from a start with parallel spins.", "The band gap is indirect, from a point near k = (0.23, 0.24, 0.2) to the zone-boundary point k = (0.5, 0.5, −0.5). The least direct gap lies at a point near k = (0.18, 0.03, 0.36). Here k is in the reciprocal axes of the conventional cell."]}, "run_times": {"relaxation_and_ground_state": ["The learned potential PET-MAD, first guess at the structure, which DFT may not use (8 atoms): 9 s on 4 vCPUs (Intel Xeon).", "r²SCAN+rVV10 single point, 2 runs (8 atoms): 7 s (3×3×3 k-mesh) and 18 s (36 k-points, spin-polarised) on 4 vCPUs (Intel Xeon).", "r²SCAN+rVV10 relaxation (8 atoms, 36 k-points, 7 steps): 23 s on 4 vCPUs (Intel Xeon).", "r²SCAN+rVV10 relaxation (8 atoms, 180 k-points, 4 steps): 25 s on 16 vCPUs (Intel Xeon).", "r²SCAN+rVV10 single point with band energies, 2 runs (8 atoms, 32 k-points): 11 s (bands at 69 k-points) and 12 s (bands at 86 k-points) on 16 vCPUs (Intel Xeon).", "r²SCAN+rVV10 single point with band energies, 2 runs (8 atoms, 32 k-points): 9 s (bands at 17 k-points) and 17 s (bands at 61 k-points) on 4 vCPUs (Intel Xeon).", "r²SCAN+rVV10+SOC single point with band energies, 2 runs (8 atoms, 3×3×3 k-mesh): 7 s (bands at 14 k-points) and 31 s (with a search for the band edges over many further k-points) on 16 vCPUs (Intel Xeon).", "Together these used 28 vCPU-minutes."]}}